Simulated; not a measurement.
{"formula": "HfPdAu2", "space_group": "Pmmn", "property": "Mössbauer parameters", "of": {"nucleus": "197Au"}, "method": {"name": "r²SCAN", "program": "dft", "known_error": "Those of linear gold(I) were 11 to 38% too small, and those of square-planar gold(III) up to 1.9 mm/s off, most of all where the measured one is near zero."}, "notes": ["Spin–orbit coupling is left out, which can move the gradients at and beside Hf and Au. In our tests it moved some heavy elements' by next to nothing, and Bi's in Bi₂Se₃ by over half.", "Where the asymmetry is near 1, the signs and Vzz's axis say little.", "The line was fitted to shifts from −1.47 to +2.45 mm/s, so one outside that range may be further off."], "values": {"sites": {"Au": {"isomer_shift_mm_per_s": null, "quadrupole_splitting_mm_per_s": -0.61, "Vzz_1e21_V_per_m2": -5.18, "asymmetry": 0.87, "Vzz_axis": "along its bonds to Hf and Pd"}}}, "structure": {"origin_choice": 2, "cell": {"a": 4.803, "b": 5.705, "c": 5.027}, "sites": [["Hf", "2a", 0.25, 0.25, 0.1475], ["Pd", "2b", 0.25, 0.75, 0.1489], ["Au", "4e", 0.25, 0.5029, 0.6584]], "relaxed_in": "r²SCAN", "starting_structure": "a calculated one from the Open Quantum Materials Database"}, "ground_state": {"method": "r²SCAN", "program": "dft", "energy_above_hull_meV_per_atom": 0, "magnetic_order": "none"}, "notes_on_the_results": {"notes": ["The parameters are for atoms at rest. Velocities are for the γ ray of 77.3 keV. The splitting has the sign of eQVzz, for the ground level's tabulated quadrupole moment Q of +547 mb (Stone, IAEA, INDC(NDS)-0833, 2021).", "At Au the isomer shift comes out as +3.22 mm/s.", "By Löwdin's projections in the DFT code, Au's d orbitals hold 9.59 electrons, and dxy + dx²−y² − (dxz + dyz)/2 − dz² is +0.03, with z along the axis of Vzz. These counts move charge from anions to cations, so they compare only between sites with like neighbours, and to about 0.03 electron. A positive imbalance makes Vzz more positive, but uneven p orbitals, which aren't counted, often outweigh it.", "The isomer shift is against a source in Pt, from the density at the nucleus by a straight line that is fitted to the measured shifts of 12 sites. It misses those by nearly a fifth of their range, so the shift isn't given as a value."]}, "run_times": {"this_property": ["r²SCAN single point with electric field gradients (8 atoms, 2,860 k-points): 1.9 min on 4 vCPUs (Intel Xeon).", "r²SCAN single point with electric field gradients on a coarser k-mesh as a check (8 atoms, 1,296 k-points): 2.6 min on 4 vCPUs (Intel Xeon).", "r²SCAN single point (8 atoms, 600 k-points): 48 s on 4 vCPUs (AMD EPYC).", "Together these used 21 vCPU-minutes."]}}